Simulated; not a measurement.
{"step": "CHCHC* → CHC* + CH*", "face": "TiSi(210)", "about": "Part of a network of reactions for the thermal atomic layer deposition of TiSi on itself. The slab was cut from the crystal at rev-vdW-DF2's lattice (a = 6.520, b = 3.632, c = 4.994 Å), and is 8.2 Å thick, with its lowest 56% of atoms held and Si outermost. In rev-vdW-DF2 it had the lowest surface energy of 38 endings of 9 low-index faces that aren't polar, each in its smallest cell, at chemical potentials midway between those of the film's equilibria with its two neighbouring solids. In rev-vdW-DF2's tests of this slab with Cl, CO and an adatom, a finer k-mesh than the energies' moved an energy of adsorption by up to 0.005 eV (0.3%), a wider cell (where the site was the same) by 0.006 eV (0.4%), and more held layers by 0.03 eV (1.6%), where the percentages are of those energies' mean size.", "method": "Plane-wave PAW DFT in our DFT code. rev-vdW-DF2 made the structures and vibrations, from starts that learned potentials proposed, and r²SCAN+rVV10, optB88-vdW and RPBE are single points on those structures. optB88-vdW is close kin to rev-vdW-DF2, so their agreement shows little, and RPBE has no dispersion, so it binds large fragments too weakly. A star marks what is adsorbed. Each fragment is alone in its cell on a clean face, where a film that grows is crowded and rough. Energies are electronic, with no zero-point energy unless they say so. The slab is Ti32Si32, with its lowest 36 atoms held, in a cell of 0.97 nm² by 25 Å, with a dipole correction. Its k-mesh is 2×2 shifted for structures and 3×3 shifted for energies, which are extrapolated from a Gaussian smearing of 0.2 eV. Each energy had a search for lower electronic states. rev-vdW-DF2's also tested for a magnet, and the other methods have spin only where it found one. Wavenumbers are with the slab held still, so by the reduced mass the stretch of a bond to one of its atoms is too low, by up to about half where that atom is much the lighter. Reactants and products are each at their lowest found, and apart, from runs that aren't among those timed here. Atoms count as bonded within 1.22 times the sum of their covalent radii plus 0.1 Å, and hollows of different stacking aren't told apart.", "search": "The learned potential PET-MAD began 18 scans and 40 guesses with the bonds half made, and refined the lowest, which it also tried at 24 other places. Another learned potential climbed from 32 copies of the lowest tops. DFT tried 3 of the lowest paths, and a lower one may exist. Moves between sites and conformers are taken to be faster than the step. One calculator jumped between all these structures, which is the likely cause of any warning on its trajectory's energy.", "known_errors": ["Against 15 barriers of small molecules on Ru, Rh, Ir and NiAl, derived from measurements (three are those of functionals that match molecular beams, one of them RPBE), the mean absolute error was 0.41 eV (46% of the mean size) in rev-vdW-DF2, 0.50 (55%) in r²SCAN+rVV10, 0.35 (39%) in optB88-vdW and 0.16 (18%) in RPBE. On average rev-vdW-DF2 put the 7 from the gas 0.56 eV (77%) too low, the 5 splittings on the surface 0.29 eV (31%) too low and the 3 recombinations 0.28 eV (22%) too high. In rev-vdW-DF2, 29 differences between them of over 0.2 eV (0.87 on average) were 58% off, and 86% had the right sign. So rev-vdW-DF2 missed our pass mark (0.2 eV and 25%, with differences under 50% off and 85% right in sign). RPBE met it. Trends between faces are barely tested. No measured case had a halogen, a precursor or a large ligand, or was on Mo or a silicide.", "A random 162 steps were searched again on PET-MAD alone, about three times as hard and from another seed. In rev-vdW-DF2 its top was over 0.1 eV lower (about 14% of a typical barrier) in 24, and that much higher in 11. Only 10 of the lower ones were converged saddles that lead to the products, and those were at most 0.5 eV lower.", "As a test of the program alone, VASP made r²SCAN+rVV10 single points on the same structures for 1099 steps of smaller fragments without spin. Its barriers differed from our DFT code's by a mean 0.004 eV (0.6% of their mean size), and by at most 0.03."], "outcome": "The top is a saddle that was converged on DFT's forces, with a negative curvature along its mode. DFT relaxations from its two sides gave the structures before and after it. Those could stop at 0.05 eV/Å, so either may be a shelf and no true minimum.", "top_above_the_reactants_eV": {"rev-vdW-DF2": 1.4, "r²SCAN+rVV10": 1.43, "optB88-vdW": 1.38, "RPBE": 1.38, "range": "0.05 eV, 4% of their mean size (0.05 eV without RPBE)"}, "reaction_energy_eV": {"rev-vdW-DF2": 0.64, "r²SCAN+rVV10": 0.58, "optB88-vdW": 0.61, "RPBE": 0.66, "range": "0.08 eV, 13% of their mean size (0.06 eV without RPBE)", "signs": "agree"}, "rates": {"about": "By transition-state theory, at kT/h over the highest in free energy of the top and the two sides, with no tunnelling, diffusion or count of equivalent paths. Where two fragments meet, a constant is per site, and is to be multiplied by both coverages. The adsorbate's atoms vibrate harmonically on a rigid slab, with imaginary modes and those under 50 cm⁻¹ raised to that, which understates the entropy of what is loosely bound.", "°C": [200, 300, 400], "forward": {"rev-vdW-DF2_zero_point_change_to_the_top_eV": -0.1, "rev-vdW-DF2_prefactor_over_the_top_at_300_°C_per_s": "9.7e+12", "log10_rate_constant_per_s": {"rev-vdW-DF2": [-0.9, 1.6, 3.3], "r²SCAN+rVV10": [-1.3, 1.3, 3.1], "optB88-vdW": [-0.8, 1.7, 3.4], "RPBE": [-0.8, 1.7, 3.4], "range": [0.5, 0.4, 0.3], "range_without_RPBE": [0.5, 0.4, 0.3]}}, "backward": {"rev-vdW-DF2_zero_point_change_to_the_top_eV": -0.01, "rev-vdW-DF2_prefactor_over_the_top_at_300_°C_per_s": "5.4e+12", "log10_rate_constant_per_s": {"rev-vdW-DF2": [4.7, 6.1, 7.1], "r²SCAN+rVV10": [3.7, 5.3, 6.4], "optB88-vdW": [4.5, 6.0, 7.0], "RPBE": [5.1, 6.4, 7.4], "range": [1.4, 1.1, 1.0], "range_without_RPBE": [1.0, 0.8, 0.7]}}}, "in_rev-vdW-DF2": {"apart": {"CHCHC*": "C to 1 Si and 2 Ti (×2); C to 1 Ti", "CH*": "C to 1 Si and 2 Ti", "CHC*": "C to 1 Si and 2 Ti (×2)"}, "along_the_path": {"before": {"eV_against_the_top_on_the_structures_mesh": -1.37, "parting_C2–C4_Å": 1.43, "bonded": "C to 1 Si and 2 Ti (×2); C to 1 Ti"}, "top": {"eV_against_the_top_on_the_structures_mesh": 0.0, "parting_C2–C4_Å": 2.1, "bonded": "C to 1 Si and 2 Ti (×2); C to 1 Si and 1 Ti"}, "after": {"eV_against_the_top_on_the_structures_mesh": -0.48, "parting_C2–C4_Å": 2.91, "bonded": "C to 1 Si and 2 Ti (×3)"}}, "at_the_top": {"bonds_to_the_slab_Å": {"C1–Si(s)": [1.96], "C1–Ti(s)": [2.0, 2.32], "C2–Ti(s)": [2.09], "C2–Si(s)": [2.36], "C4–Si(s)": [1.88], "C4–Ti(s)": [2.11, 2.19]}, "own_bonds_Å": {"C1–C2": 1.38, "C2–H3": 1.09, "C4–H5": 1.1}, "bader_charge_e": -2.67, "bader_charges_e": {"C1": -1.12, "C2": -0.36, "H3": 0.08, "C4": -1.33, "H5": 0.06}, "work_function_eV": {"clean": 4.59, "with_it": 4.36}, "d_band_centre_of_the_bonded_atoms_when_clean_eV": 1.03, "largest_move_of_a_slab_atom_Å": 0.17, "wavenumbers_cm-1": "371i 295 318 370 396 498 524 538 568 757 860 967 1264 2990 3067", "structure_Å": "C1 0.00 0.00 0.87; C2 -0.98 -0.90 1.23; H3 -1.56 -1.02 2.15; C4 -0.54 -2.92 0.86; H5 -0.74 -3.11 1.93; Ti(s) -0.73 -1.47 -0.77; Ti(s) 1.26 0.99 -0.32; Si(s) -1.40 1.07 -0.01; Ti(s) -1.33 -4.44 -0.36; Si(s) 1.08 -3.47 0.09"}}, "run_times": ["a search for a fragment's poses with the learned potential PET-MAD (69 atoms): 421 s on 16 vCPUs (Intel Xeon).", "a search for a step's saddles with the learned potential PET-MAD (69 atoms): 274 s on 16 vCPUs (AMD EPYC).", "rev-vdW-DF2 search for a saddle and its ends in our DFT code, with the learned potential PET-MAD choosing the steps (69 atoms): 346 s on 16 vCPUs (AMD EPYC).", "rev-vdW-DF2 relaxation of a slab in our DFT code (64 atoms): 52 s on 16 vCPUs (Intel Xeon).", "rev-vdW-DF2 single point on a slab in our DFT code, with a search for lower electronic states, 3 runs (64 to 69 atoms): 60 to 321 s each on 16 vCPUs (AMD EPYC, Intel Xeon).", "r²SCAN+rVV10 single point on a slab in our DFT code, with a search for lower electronic states, 2 runs (64 to 69 atoms): 126 to 346 s each on 16 vCPUs (AMD EPYC, Intel Xeon).", "optB88-vdW single point on a slab in our DFT code, with a search for lower electronic states, 2 runs (64 to 69 atoms): 46 to 72 s each on 16 vCPUs (Intel Xeon).", "RPBE single point on a slab in our DFT code, with a search for lower electronic states, 2 runs (64 to 69 atoms): 32 to 37 s each on 16 vCPUs (Intel Xeon).", "searches for saddles and their ends with a learned potential, and not DFT (69 atoms): 15 s on one shared H100.", "rev-vdW-DF2 force constants of an adsorbate by finite differences in our DFT code (69 atoms): 248 s on 16 vCPUs (AMD EPYC)."]}